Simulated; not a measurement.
{"formula": "LiTaO2", "space_group": "P6_3/mmc", "property": "infrared spectrum", "method": {"name": "r²SCAN, from the harmonic vibrations at Γ and the Born charges", "program": "dft", "known_error": "In our tests of r²SCAN on 200 measured infrared and Raman lines of 41 crystals, half of the frequencies were within 1.6% and nine in ten within 7%, soft ones worst, but no intensity was compared with a measurement."}, "notes": ["By symmetry, the optical modes are A1g + E1g + 2E2g, seen in Raman spectra alone; 2A2u + 2E1u, seen in infrared spectra alone; and 2B1g + 2B2u + 2E2u, seen in neither.", "The lines are at their harmonic, transverse frequencies. Stability away from Γ wasn't calculated. Only some are described one by one, mostly the strongest. Intensities are areas, averaged over directions and for a mole of the formula as it's written. A relative one has the largest as 100, and is null where symmetry forbids the line. Brackets give the direction of the field that is absorbed. Only the main shares of the kinetic energy are given. A line with no motion named may still stretch bonds.", "The values leave out spin–orbit coupling.", "The remaining notes are on the crystal's structure and ground state.", "The gap in r²SCAN is typically 20 to 30% too narrow, by our tests.", "With spin–orbit coupling a gap in r²SCAN is usually too narrow, so it needn't be nearer the real one than the gap without."], "values": {"infrared_active_lines": 4, "strongest_line_cm-1": 417, "its_intensity_km_per_mol": 1285, "total_intensity_km_per_mol": 2226, "highest_polar_longitudinal_frequency_cm-1": 720, "lines": [{"frequency_cm-1": 54, "symmetry": "E2g", "relative_intensity": null, "raman_active": true, "kinetic_energy": "Ta 87%"}, {"frequency_cm-1": 225, "symmetry": "E1u (⊥ c)", "relative_intensity": 15, "raman_active": false, "kinetic_energy": "Li 95%", "motion": "stretches Li–O"}, {"frequency_cm-1": 415, "symmetry": "A2u (∥ c)", "relative_intensity": 45, "raman_active": false, "kinetic_energy": "Li 91%", "motion": "stretches Li–O"}, {"frequency_cm-1": 417, "symmetry": "E1u (⊥ c)", "relative_intensity": 100, "raman_active": false, "kinetic_energy": "O 85%", "motion": "stretches Ta–O"}, {"frequency_cm-1": 595, "symmetry": "A2u (∥ c)", "relative_intensity": 13, "raman_active": false, "kinetic_energy": "O 77%, Ta 17%", "motion": "stretches Ta–O"}, {"frequency_cm-1": 694, "symmetry": "B2u", "relative_intensity": null, "raman_active": false, "kinetic_energy": "O 67%, Li 33%", "motion": "stretches Li–O"}], "all_absorbing_lines_cm-1": [225, 415, 417, 595], "their_relative_intensities": [15, 45, 100, 13]}, "structure": {"cell": {"a": 2.891, "c": 10.481}, "sites": [["Li", "2a", 0, 0, 0], ["Ta", "2c", "1/3", "2/3", 0.25], ["O", "4f", "1/3", "2/3", 0.6227]], "relaxed_in": "r²SCAN", "starting_structure": "a calculated one from the Alexandria database"}, "ground_state": {"method": "r²SCAN", "program": "dft", "energy_above_hull_meV_per_atom": 0, "magnetic_order": "none"}, "notes_on_the_results": {"notes": ["The Born charges, as means over directions and each element's atoms, are 1.29 for Li, 2.56 for Ta and −1.93 for O."]}, "run_times": {"this_property": ["r²SCAN DFPT Γ-point phonons, permittivity and Born charges with their ground state (8 atoms, 243 k-points, 400-point k-mesh for the field's response in a reduced basis): 28 s on 16 vCPUs (AMD EPYC)."]}}